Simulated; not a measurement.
{"formula": "RbNa2TmF6", "space_group": "R3", "property": "point defect", "of": {"defect": "F vacancy", "site": ["F", "9b", 0.0112, 0.3436, 0.1335]}, "method": {"name": "HSE06 supercell at one k-point, with the atoms held where r²SCAN left them after a search in PBEsol, and corrected for its size", "program": "VASP 6.6.1, with our DFT code for the band gap and the permittivities, and pydefect 0.10.1 for the correction", "known_error": "Seven anion vacancies' levels were 0.5 eV from measured ones on average."}, "notes": ["The remaining notes are on the crystal's structure and ground state.", "Tm is calculated as trivalent, with its 4f electrons held in the core, so their moment and levels are left out. Its PAW file is pslibrary's, regenerated with an added f projector that was set by agreement with VASP.", "Tm's empty 4f level may really lie below the conduction band, and narrow the gap.", "The gap in r²SCAN is usually too narrow, unless a real 4f level lies inside it."], "caution": "Some of these results are doubtful; see the notes after them.", "values": {"host_band_gap_eV": 8.53, "stable_charges": [1, 0, -1], "transition_levels": [{"charges": "+1/0", "above_valence_band_eV": 7.17, "below_conduction_band_eV": 1.35}, {"charges": "0/-1", "above_valence_band_eV": 8.08, "below_conduction_band_eV": 0.45}]}, "structure": {"cell": {"a": 5.939, "c": 15.835}, "sites": [["Rb", "3a", 0, 0, 0], ["Na", "3a", 0, 0, 0.2176], ["Na", "3a", 0, 0, 0.7309], ["Tm", "3a", 0, 0, 0.5267], ["F", "9b", 0.0112, 0.3436, 0.1335], ["F", "9b", 0.1182, 0.7482, 0.2845]], "relaxed_in": "r²SCAN", "starting_structure": "a calculated one from the Alexandria database"}, "ground_state": {"method": "r²SCAN", "program": "our DFT code", "energy_above_hull_meV_per_atom": 58, "magnetic_order_without_4f_moments": "none"}, "notes_on_the_results": {"notes": ["Charges from +1 to −1 were calculated, in a supercell of 60 atoms whose images lie 10.5 Å apart. There, at one mean-value k-point, away from Γ, VASP relaxed eight defect structures with PBEsol, and then, with r²SCAN, the best at each charge that the defect held. A relaxation stops, often at its first step in the second functional, once it is predicted to gain under 4 meV more in the first or 8 meV in the second, and that gain is counted. One that runs out of steps may have up to 50 meV left. The size correction (after Kumagai and Oba) uses a static permittivity of 4.9 to 5.9 by axis. Of two sites it is on the one that is lowest at a charge of +1, by 0.04 eV in PBEsol. Its other charges were started only there, and on another site its levels may differ.", "VASP then ran HSE06 on three of the defect's structures and on the perfect cell, with the atoms held. Those are the states that were stable in r²SCAN or might become so, and the hybrid hasn't tested any other charge. The valence-band top is the perfect cell's highest level, moved by r²SCAN's step from its k-point to the true top, and the gap of 8.5 eV is HSE06's by our DFT code. The 4f electrons of Tm are held in the core, so any band edge, level or trapping that they would bring is left out.", "As the Fermi level rises through the gap, the defect's charge goes from +1 to 0, then −1. (+1/0) lies 7.17 eV above the valence-band top and 1.35 eV below the conduction-band bottom. (0/−1) lies 8.08 eV above the valence-band top and 0.45 eV below the conduction-band bottom.", "Counting from the valence-band top, the study from r²SCAN's energies, in the same gap, has (+1/0) at 7.06 eV; (0/−1) at 8.03 eV.", "At a charge of +1, one F atom nearby moves 2.5 Å, into the empty site (so that the vacancy is then on that atom's site), and then has 1 Tm at 2.06 Å and 1 Na at 2.24 Å. At a charge of 0, with one unpaired electron and 55% of the atoms' spin on one Tm, one F atom nearby moves 2.8 Å, into the empty site (so that the vacancy is then on that atom's site), and then has 1 Tm at 2.12 Å and 2 Na at 2.28 to 2.41 Å. At a charge of −1, its nearest Tm (at first 2.14 Å away) moves by under 0.05 Å on average, and its 2 nearest Na (at first 2.30 to 2.41 Å away) move about 0.05 Å inwards.", "At a charge of +1 and 0 the vacancy has moved from the site that is named to a neighbouring one, which may be of another kind. Only the nearest neighbours are listed, so longer bonds may be left out.", "HSE06 often makes so wide a gap too narrow, by a few tenths of an eV or, in the widest, by over 2 eV, so levels may lie further from one edge or both than is given, and one just inside the true gap may be missed."]}, "run_times": {"this_property": ["Our DFT code, r²SCAN single point (10 atoms, 4×4×4 k-mesh): 9 s on 4 vCPUs (Intel Xeon).", "Our DFT code, HSE06 single point with band energies (10 atoms, 50 k-points, bands at 1 k-point): 34 s on 16 vCPUs (Intel Xeon).", "Our DFT code, r²SCAN single point with band energies (10 atoms, 5×5×5 k-mesh, bands at 4 k-points): 14 s on 4 vCPUs (Intel Xeon).", "Our DFT code, r²SCAN DFPT Γ-point phonons, permittivity and Born charges with their ground state (10 atoms, 4×4×4 k-mesh): 2.7 min on 16 vCPUs (Intel Xeon).", "pydefect, finite-size charge corrections, 9 runs: 2 to 3 s each on 4 vCPUs, summing to 19 s.", "Its runs, timed or not, include those on the perfect crystal, and the semilocal search for the defect's structures."]}}